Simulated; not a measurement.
{"formula": "Mg3SeS2", "space_group": "Immm", "property": "point defect", "of": {"defect": "interstitial S"}, "method": {"name": "HSE06 supercell at one k-point, with the atoms held where r²SCAN left them after a search in PBEsol, and corrected for its size", "program": "VASP 6.6.1, with our DFT code for the band gap and the permittivities, and pydefect 0.10.1 for the correction", "known_error": "This sort of defect wasn't checked systematically, but donors' levels deeper than 0.1 eV were 0.3 eV from measured ones on average, and anion vacancies' 0.5 eV."}, "notes": ["Charges from +2 to −2 were calculated, in a supercell of 54 atoms whose images lie 11.2 Å apart. There, at one mean-value k-point, away from Γ, VASP relaxed 16 defect structures with PBEsol, and then, with r²SCAN, the best at each charge that the defect held. A relaxation stops, often at its first step in the second functional, once it is predicted to gain under 4 meV more in the first or 8 meV in the second, and that gain is counted. One that runs out of steps may have up to 50 meV left. The size correction (after Kumagai and Oba) uses a static permittivity of 15.5 to 17.0 by axis.", "Each charge's spin was chosen at a k-point that splits degenerate levels, and in PBEsol unless another came close there, so a higher one may be the true one. Only its likeliest places were calculated, so a lower one may have been missed. Only the nearest neighbours are listed, so longer bonds may be left out.", "The remaining notes are on the crystal's structure and ground state.", "The gap in r²SCAN is typically 20 to 30% too narrow, by our tests."], "caution": "Some of these results are doubtful; see the notes after them.", "values": {"host_band_gap_eV": 3.22, "stable_charges": [2, 1, 0], "transition_levels": [{"charges": "+2/+1", "above_valence_band_eV": 0.05, "below_conduction_band_eV": 3.17}, {"charges": "+1/0", "above_valence_band_eV": 0.48, "below_conduction_band_eV": 2.74}]}, "structure": {"cell": {"a": 3.74, "b": 5.302, "c": 11.236}, "sites": [["Mg", "2a", 0, 0, 0], ["Mg", "4i", 0, 0, 0.3254], ["Se", "2d", 0.5, 0, 0.5], ["S", "4j", 0.5, 0, 0.1665]], "relaxed_in": "r²SCAN", "starting_structure": "a calculated one from the Alexandria database"}, "ground_state": {"method": "r²SCAN", "program": "our DFT code", "energy_above_hull_meV_per_atom": 15, "magnetic_order": "none"}, "notes_on_the_results": {"notes": ["VASP then ran HSE06 on three of the defect's structures and on the perfect cell, with the atoms held. Those are the states that were stable in r²SCAN or might become so, and the hybrid hasn't tested any other charge. The valence-band top is the perfect cell's highest level, moved by r²SCAN's step from its k-point to the true top, and the gap of 3.2 eV is HSE06's by our DFT code.", "As the Fermi level rises through the gap, the defect's charge goes from +2 to +1, then 0. (+2/+1) lies 0.05 eV above the valence-band top and 3.17 eV below the conduction-band bottom. (+1/0) lies 0.48 eV above the valence-band top and 2.74 eV below the conduction-band bottom. No negative state was found to be stable in the gap.", "Counting from the valence-band top, the study from r²SCAN's energies, in the same gap, has (+1/0) at 0.63 eV.", "At a charge of 0, it has 1 S at 1.99 Å and 3 Mg at 2.39 to 2.43 Å, and one S atom has moved 1.0 Å away from it. At a charge of +1, with one unpaired electron and 63% of the atoms' spin on two S, it has 1 S at 2.03 Å and 2 Mg at 2.41 Å, and one S atom has moved 1.1 Å away from it. At a charge of +2, it has 2 Se at 2.30 to 2.45 Å, 2 Mg at 2.36 to 2.55 Å and 1 S at 2.36 Å, and one Mg atom has moved 0.8 Å away from it.", "That near the valence-band top, and at so high a charge, (+2/+1) may not lie in the gap at all, given the error of the correction for the cell's size.", "HSE06 often makes so wide a gap too narrow, by a few tenths of an eV or, in the widest, by over 2 eV, so levels may lie further from one edge or both than is given, and one just inside the true gap may be missed."]}, "run_times": {"this_property": ["Our DFT code, r²SCAN single point (6 atoms, 72 k-points): 7 s on 4 vCPUs (AMD EPYC).", "Our DFT code, HSE06 single point with band energies (6 atoms, 72 k-points, bands at 1 k-point): 22 s on 16 vCPUs (AMD EPYC).", "Our DFT code, r²SCAN single point with band energies (6 atoms, 243 k-points, bands at 4 k-points): 10 s on 4 vCPUs (AMD EPYC).", "Our DFT code, r²SCAN DFPT Γ-point phonons, permittivity and Born charges with their ground state (6 atoms, 135 k-points, further k-points of its own for the field's response): 13 s on 16 vCPUs (AMD EPYC).", "pydefect, finite-size charge corrections, 17 runs: 2 to 3 s each on 4 vCPUs (Intel Xeon), summing to 36 s.", "Its runs, timed or not, include those on the perfect crystal, and the semilocal search for the defect's structures."]}}